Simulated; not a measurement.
{"formula": "Hg2OCl", "space_group": "C2/c", "property": "band gap", "method": {"name": "HSE06, without phonons or spin–orbit coupling, but for the values that name the coupling", "program": "dft", "known_error": "In our tests on 150 semiconductors to which it gave 1 to 4 eV, HSE06 missed the measured gap by 0.3 eV on average, and was up to about 1 eV too narrow in ionic ones."}, "notes": ["HSE06's band edges were sought on its k-mesh, at points where the ground state's bands lie at or near their edges, and where its own levels pointed to a narrower gap. So a place that symmetry doesn't fix is usually taken from those bands, and is only rough.", "The change that spin–orbit coupling makes to the gap is from HSE06 made self-consistent with it.", "Coordinates of k are in the reciprocal axes of the conventional cell."], "caution": "The crystal's structure or ground state is in some doubt; see the notes after the results.", "values": {"band_gap_eV": 2.78, "gap_type": "indirect", "valence_top_at": "near k = (0, 0.6, 0)", "conduction_bottom_at": "zone-boundary point k = (0.5, 0.5, 0)", "least_direct_gap_eV": 2.89, "least_direct_gap_at": "zone-boundary point k = (0.5, 0.5, 0)", "band_gap_with_spin_orbit_eV": 2.79, "least_direct_gap_with_spin_orbit_eV": 2.9}, "structure": {"cell": {"a": 12.034, "b": 5.957, "c": 9.612, "beta": 105.44}, "sites": [["Hg", "4c", 0.25, 0.25, 0], ["Hg", "4e", 0, 0.5907, 0.25], ["Hg", "8f", 0.0493, 0.1928, 0.3956], ["O", "8f", 0.0792, 0.1769, 0.9385], ["Cl", "8f", 0.1924, 0.2882, 0.6435]], "relaxed_in": "r²SCAN", "starting_structure": "a measured one from the Crystallography Open Database"}, "ground_state": {"method": "r²SCAN", "program": "dft", "energy_above_hull_meV_per_atom": 4, "band_gap_eV": 2.08, "band_gap_with_spin_orbit_eV": 2.08, "magnetic_order": "none"}, "notes_on_the_results": {"notes": ["At their nearest, the two edges' k-points lie 0.29 Å⁻¹ apart.", "The remaining notes are on the crystal's structure and ground state.", "Only estimates put some other structures of this formula higher, so one may still be lower. They rest partly on a stored DFT result in the DFT code's r²SCAN+rVV10, shifted by a fit to the scale of the DFT code's r²SCAN, and partly on a structure that a learned potential relaxed, and DFT didn't."]}, "run_times": {"this_property": ["HSE06 single point with band energies, 2 runs (16 atoms): 22 s (15 k-points, bands at 2 k-points) and 44 s (30 k-points, bands at 6 k-points) on 16 vCPUs (AMD EPYC).", "HSE06+SOC single point with band energies (16 atoms, 15 k-points, bands at 2 k-points): 2.4 min on 32 vCPUs (AMD EPYC).", "Together these used 95 vCPU-minutes."]}}